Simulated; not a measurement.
{"formula": "CaMnN2", "space_group": "Pnma", "property": "band gap", "method": {"name": "HSE06, without phonons or spin–orbit coupling", "program": "dft", "known_error": "In our tests HSE06 left no gap in two magnets that are measured to have one of about 1 eV or more."}, "notes": ["The calculation keeps the crystal's symmetry, so it could miss a gap that needs orbitals or charges to order, or atoms to pair.", "The remaining notes are on the crystal's structure and ground state.", "r²SCAN can give a metal moments that are too large, or that the real one lacks, and can choose the wrong order."], "caution": "The crystal's structure or ground state is in some doubt; see the notes after the results.", "structure": {"cell": {"a": 5.586, "b": 3.202, "c": 11.373}, "sites": [["Ca", "4c", 0.0604, 0.25, 0.1605], ["Mn", "4c", 0.38, 0.25, 0.9401], ["N", "4c", 0.2133, 0.25, 0.5182], ["N", "4c", 0.2693, 0.25, 0.8025]], "relaxed_in": "r²SCAN", "starting_structure": "a calculated one from the Alexandria database"}, "values": {"band_gap_eV": 0.0}, "ground_state": {"method": "r²SCAN", "program": "dft", "energy_above_hull_meV_per_atom": 104, "band_gap_eV": 0.0, "magnetic_order": "antiferromagnetic"}, "notes_on_the_results": {"notes": ["The remaining notes are on the crystal's structure and ground state.", "Another structure of this formula, one built by analogy with a form of MgMnN₂, in space group R-3m, lies 86 meV per atom below the crystal.", "Without a U, r²SCAN may turn an insulating nitride with moments into a metal: in our tests HSE06 opened a gap of over 0.3 eV in 12 of 40 such metals."]}, "run_times": {"this_property": ["HSE06 single point with band energies (16 atoms, 135 k-points, bands at 11 k-points, spin-polarised): 13 min on 16 vCPUs (AMD EPYC).", "PBEsol+U single point, 6 runs (16 atoms, 18 k-points, spin-polarised): 10 to 19 s each on 4 vCPUs (AMD EPYC), summing to 88 s.", "PBEsol+U search for the lowest filling of the orbitals (16 atoms, 18 k-points, spin-polarised, light settings): 27 s on 4 vCPUs (AMD EPYC).", "HSE06 single point (16 atoms, 135 k-points, spin-polarised): 5.0 min on 16 vCPUs (Intel Xeon).", "Together these used 4.9 vCPU-hours."]}}